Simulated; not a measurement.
{"molecule": "RhI4", "what": "How rhodium tetraiodide ionises, takes up an electron and breaks into ions, in the gas", "formula": "I4Rh", "about": "Each species is calculated as one molecule in vacuum, in its lowest form found. Molecules are chosen to fill series, and some have never been made.", "series": ["The ions of MI4, in the gas", "The ions of RhX4, in the gas", "The ions of RhIₙ, in the gas", "Ions by the loss of I from MI4, in the gas", "Ions by the loss of X from RhX4, in the gas", "Ions by the loss of I from RhIₙ, in the gas"], "method": {"program": "PySCF 2.15.1, with density fitting. Our own code converges most of its orbitals, by direct minimisation, moves the atoms, and does some of its sums in a faster order.", "structures": "Relaxed in ωB97X-D3(BJ) and def2-TZVP (def2-SVP on C and H past 12 atoms), with core potentials beyond Kr, and with diffuse s and p functions for an anion. Differences of its forces gave the harmonic vibrations. Hirshfeld's charges and spins rest on spherical, spin-restricted Hartree–Fock atoms in their ground configurations, with fractional fillings.", "search": "A neutral's shapes, conformers and spins were searched with the learned potential OrbMol-v2, and then with DFT. Each ion was relaxed in its likely spins, first in def2-SVP, from the neutral's structure, from forms that the potential proposed and, with up to 8 atoms, from stretched and bent ones. It's the lowest form that any start reached, even if its bonds changed. Other isomers weren't searched for, and may lie lower.", "energies": "Differences of single points on those structures, with all electrons and scalar relativity (X2C), in x2c-TZVPPall with diffuse s, p and d functions (on H, x2c-TZVPall with a diffuse s). Each electronic state is the lowest found in ωB97X-D3(BJ), and the other methods start from it. Open shells are unrestricted, and so is a singlet where that was found to lower it. The main method is ωB97M-V, whose VV10 term is added after convergence, and B2GP-PLYP is a double hybrid. Each species has the spin that is lowest in ωB97M-V, unless all three other functionals put another lower. PBE0, and r²SCAN more so, tend to spread a hole or an extra electron too widely, which makes such ions too stable. An anion counts only if it holds its electron, in ωB97M-V and at its own structure, since the energy of one that doesn't depends on the basis.", "CCSD(T)": "On BHandHLYP's determinant of the same state, in x2c-QZVPPall with diffuse s to f functions (on H, x2c-TZVPPall with diffuse s and p). The empty orbitals are cut to the natural ones with fillings over about 10⁻⁴, and MP2 adds the rest. The valence is correlated, with the outer core of groups 1 to 12 and the filled d shell of groups 13 and 14. It isn't extrapolated to a complete basis.", "shared_terms": "Every method's value includes the same spin–orbit shift, from two-component X2C with Boettger's screening, in a split-valence basis, with 30% exact and 70% non-collinear Slater exchange, whose spin part is scaled where a transition metal's spin would otherwise change. In tests that scaling itself lowered a state by up to 0.14 eV (2% of an ionisation energy), and which states had it isn't recorded. The shift can also miss much of a degenerate level's lowering, which matters most in small radicals of heavy metals. Adiabatic values and thresholds are for 0 K, with the same unscaled zero-point energies. Vertical ones have none. An affinity is positive where the anion lies below the neutral.", "neutrals_whose_search_was_refined_in_PBE0-D3(BJ)_in_dft": ["RhI3"]}, "checks_against_measurements": ["On 24 measured vertical ionisation energies of transition metals' compounds (d⁰ and d¹⁰ halides and oxides, metallocenes and two carbonyls), ωB97M-V is off by a mean of 0.22 eV (2.3%), which passes the limit of 5% that was set beforehand, as do its trends. It had no case like this one, so this counts as unchecked.", "On 23 measured adiabatic ionisation energies of transition metals' compounds (small oxides, carbonyls, Cp compounds and three monofluorides), ωB97M-V is off by a mean of 0.22 eV (2.9%), which passes the limit of 5% that was set beforehand, as do its trends. It had no case like this one, so this counts as unchecked.", "On 36 measured adiabatic electron affinities of transition metals' compounds (mostly oxides and carbonyls, with only two halides), ωB97M-V is off by a mean of 0.20 eV (9.8%), which passes the limit of 12% that was set beforehand, as do its trends. It had no case like this one, so this counts as unchecked.", "On 14 measured vertical detachment energies (two thirds of them of metal halides' closed-shell anions), ωB97M-V is off by a mean of 0.13 eV (2.7%), but that is too few to judge. It gave no value for 1 more. Its mean signed error is -2.0%, and its largest is 0.22 eV. Its differences between related molecules are 17% off, and 5 of the 5 that are clearly not zero have the right sign. The other methods' mean errors are PBE0-D3(BJ) 11.1% on 14, r²SCAN-D4 15.0% on 14, B2GP-PLYP-D3(BJ) 5.4% on 14, CCSD(T) 1.2% on 14.", "On 16 measured thresholds of dissociative ionisation (of halomethanes, three hydrides and three carbonyls), ωB97M-V is off by a mean of 0.25 eV (2.1%), which passes the limit of 3% that was set beforehand, as do its trends. It had no case like this one, so this counts as unchecked.", "Vertical affinities and the other thresholds have no check of their own."], "check_of_the_search": "120 of these molecules, of up to 25 atoms, were drawn at random and calculated again from other starts, with twice the search. Of 63 main-group ones, 59 kept their ionisation energies and adiabatic affinity within 0.05 eV (about 0.5% of an ionisation energy), and in 1 a value changed by over 0.2 eV or only one search found the ion. Of 57 with a transition metal, 54 kept their ionisation energies and adiabatic affinity within 0.05 eV (about 0.5% of an ionisation energy), and in none a value changed by over 0.2 eV or only one search found the ion.", "check_in_a_second_code": "Psi4 1.11 repeated ωB97M-V's single points for 56 small molecules drawn at random, from its own first guess and with no search for the electronic state. Of 99 adiabatic ionisation energies and affinities, 88 agree within 0.02 eV (about 0.2% of an ionisation energy, or 1% of an affinity), and 9 differ by over 0.1 eV. In 8 of those Psi4's total energies are the higher, as they would be if it stopped in a higher state. The median difference is 0.3 meV. ", "doubts": ["ωB97X-D3(BJ)'s bonds from iodine to heavy atoms are often 1 to 2% shorter than PBE0-D3(BJ)'s, and probably too short and stiff. We estimate that this lowers every method's vertical affinity and detachment energy by about 0.05 eV for each iodine, and by up to 0.3 eV (10 to 17%) in SnI4.", "Some of these results are doubtful; see the notes after them."], "ionisation": {"vertical_ionisation_energy": {"eV": {"ωB97M-V": 8.88, "PBE0-D3(BJ)": 8.53, "r²SCAN-D4": 8.29, "B2GP-PLYP-D3(BJ)": 8.04, "CCSD(T)": 8.49}, "agreement": "They agree on its sign, and span 0.84 eV (9% of ωB97M-V's).", "of_which_eV": {"spin–orbit": -0.08}}, "adiabatic_ionisation_energy": {"the_ion_is": "rearranged", "eV": {"ωB97M-V": 8.23, "PBE0-D3(BJ)": 8.52, "r²SCAN-D4": 9.04, "B2GP-PLYP-D3(BJ)": 9.03, "CCSD(T)": 8.68}, "agreement": "They agree on its sign, and span 0.81 eV (10% of ωB97M-V's).", "of_which_eV": {"zero-point": 0.0, "spin–orbit": -0.08}}, "the_ion's_relaxation_from_the_neutral's_structure_in_ωB97M-V_eV": -0.66, "the_orbital_that_is_emptied_in_ωB97M-V": {"percent_on": {"I 5p": 67, "Rh 4d": 32}, "rms_radius_Å": 2.4, "note": "One of the two states is a broken-symmetry singlet, which can make this orbital too local.", "without_that_electron_it_is_a": "singlet"}, "notes": ["RhI4⁺ has 2 new I–I contacts at a bonding distance (2.64, 2.91 Å).", "A spectrum is unlikely to show the adiabatic value, since that form is so unlike the neutral, and a barrier may lie between them.", "In the search's def2-SVP, the lowest form with the neutral's bonds is a singlet 0.6 eV higher, which may not be a minimum."]}, "attachment": {"vertical_electron_affinity": {"eV": {"ωB97M-V": 4.01, "PBE0-D3(BJ)": 3.65, "r²SCAN-D4": 3.41, "B2GP-PLYP-D3(BJ)": 3.63, "CCSD(T)": 3.78}, "agreement": "They agree on its sign, and span 0.60 eV (15% of ωB97M-V's).", "of_which_eV": {"spin–orbit": -0.06}}, "adiabatic_electron_affinity": {"eV": {"ωB97M-V": 4.29, "PBE0-D3(BJ)": 3.87, "r²SCAN-D4": 3.61, "B2GP-PLYP-D3(BJ)": 3.88, "CCSD(T)": 4.02}, "agreement": "They agree on its sign, and span 0.68 eV (16% of ωB97M-V's).", "of_which_eV": {"zero-point": 0.0, "spin–orbit": -0.09}}, "anion's_vertical_detachment_energy": {"eV": {"ωB97M-V": 4.4, "PBE0-D3(BJ)": 3.99, "r²SCAN-D4": 3.74, "B2GP-PLYP-D3(BJ)": 4.27, "CCSD(T)": 4.13}, "agreement": "They agree on its sign, and span 0.66 eV (15% of ωB97M-V's).", "of_which_eV": {"spin–orbit": -0.2}}, "the_ion's_relaxation_from_the_neutral's_structure_in_ωB97M-V_eV": -0.31, "the_extra_electron's_orbital_in_the_relaxed_anion_in_ωB97M-V": {"percent_on": {"I 5p": 50, "Rh 4d": 49}, "rms_radius_Å": 2.2, "without_that_electron_it_is_a": "doublet"}}, "breaking": {"a_threshold_is": "The least energy that an electron has to bring, for two parts at rest in their lowest forms. An ion can appear later than that, since no barrier or rate of breaking is calculated, and attachment happens only at the molecule's resonances, which aren't calculated either. A negative threshold means that the step gives out energy. To break a bond into neutrals or an ion pair, an electron usually has to excite the molecule first, which can take several eV more than the energy given. Only the breaks that are listed were calculated, and another, such as one within a ligand or the loss of H2 or HX, may need less.", "breaks": [{"parts": [{"species": "RhI3", "name": "rhodium triiodide", "spins": {"RhI3": "singlet", "RhI3⁺": "doublet", "RhI3⁻": "quartet"}, "in_ωB97M-V_eV": {"adiabatic ionisation energy, to RhI3⁺ (rearranged)": 8.76, "adiabatic electron affinity": 3.93}, "notes": ["RhI3⁺ has 2 new I–I contacts at a bonding distance (2.84 Å).", "In the search's def2-SVP, the lowest form with the neutral's bonds is a doublet 0.4 eV higher, which may not be a minimum."]}, {"species": "I", "name": "iodine atom", "spins": {"I": "doublet", "I⁺": "triplet", "I⁻": "singlet"}, "in_ωB97M-V_eV": {"adiabatic ionisation energy": 10.32, "adiabatic electron affinity": 2.92}}], "thresholds": [{"bond dissociation energy at 0 K": "RhI4 → RhI3 + I", "eV": {"ωB97M-V": 1.08, "PBE0-D3(BJ)": 1.55, "r²SCAN-D4": 1.79, "B2GP-PLYP-D3(BJ)": 1.51, "CCSD(T)": 1.33}, "agreement": "They agree on its sign, and span 0.71 eV (66% of ωB97M-V's).", "of_which_eV": {"zero-point": -0.01, "spin–orbit": -0.18}}, {"dissociative ionisation": "e⁻ + RhI4 → RhI3⁺ (rearranged) + I + 2 e⁻", "eV": {"ωB97M-V": 9.84, "PBE0-D3(BJ)": 10.17, "r²SCAN-D4": 10.65, "B2GP-PLYP-D3(BJ)": 10.58, "CCSD(T)": 10.13}, "agreement": "They agree on its sign, and span 0.81 eV (8% of ωB97M-V's).", "of_which_eV": {"zero-point": -0.02, "spin–orbit": -0.28}, "dissociation_energy_of_RhI4⁺_into_these_in_ωB97M-V_eV": 1.61}, {"dissociative ionisation": "e⁻ + RhI4 → RhI3 + I⁺ + 2 e⁻", "eV": {"ωB97M-V": 11.4, "PBE0-D3(BJ)": 11.91, "r²SCAN-D4": 12.18, "B2GP-PLYP-D3(BJ)": 11.78, "CCSD(T)": 11.58}, "agreement": "They agree on its sign, and span 0.78 eV (7% of ωB97M-V's).", "of_which_eV": {"zero-point": -0.01, "spin–orbit": -0.39}, "dissociation_energy_of_RhI4⁺_into_these_in_ωB97M-V_eV": 3.17}, {"dissociative attachment": "e⁻ + RhI4 → RhI3⁻ + I", "eV": {"ωB97M-V": -2.85, "PBE0-D3(BJ)": -2.27, "r²SCAN-D4": -1.93, "B2GP-PLYP-D3(BJ)": -1.69, "CCSD(T)": -2.32}, "agreement": "They agree on its sign, and span 1.16 eV (41% of ωB97M-V's).", "of_which_eV": {"zero-point": -0.03, "spin–orbit": -0.22}, "dissociation_energy_of_RhI4⁻_into_these_in_ωB97M-V_eV": 1.44}, {"dissociative attachment": "e⁻ + RhI4 → RhI3 + I⁻", "eV": {"ωB97M-V": -1.85, "PBE0-D3(BJ)": -1.42, "r²SCAN-D4": -1.21, "B2GP-PLYP-D3(BJ)": -1.4, "CCSD(T)": -1.61}, "agreement": "They agree on its sign, and span 0.64 eV (35% of ωB97M-V's).", "of_which_eV": {"zero-point": -0.01, "spin–orbit": 0.13}, "dissociation_energy_of_RhI4⁻_into_these_in_ωB97M-V_eV": 2.44}, {"ion pair": "e⁻ + RhI4 → RhI3⁺ (rearranged) + I⁻ + e⁻", "eV": {"ωB97M-V": 6.91, "PBE0-D3(BJ)": 7.21, "r²SCAN-D4": 7.64, "B2GP-PLYP-D3(BJ)": 7.67, "CCSD(T)": 7.19}, "agreement": "They agree on its sign, and span 0.76 eV (11% of ωB97M-V's).", "of_which_eV": {"zero-point": -0.02, "spin–orbit": 0.03}}]}], "notes": ["In ωB97M-V the lowest dissociative ionisation here is e⁻ + RhI4 → RhI3⁺ (rearranged) + I + 2 e⁻, at 9.84 eV. It's the lowest in the other methods too.", "Of the thresholds given, the lowest whose ion keeps its own bonds is e⁻ + RhI4 → RhI3 + I⁺ + 2 e⁻, at 11.40 eV.", "In ωB97M-V the lowest dissociative attachment here is e⁻ + RhI4 → RhI3⁻ + I, at -2.85 eV. It's the lowest in the other methods too."]}, "structures": [{"species": "RhI4", "spin": "doublet", "⟨S²⟩_in_ωB97M-V": 0.76, "spins_relaxed": ["doublet", "quartet", "sextet"], "starts_relaxed": {"by the learned potential": 54, "by DFT": 18}, "in_ωB97X-D3(BJ)": {"parts": [{"part": "Rh", "count": 1, "Hirshfeld_charge_e": 0.23, "Hirshfeld_spin": 0.53}, {"part": "I", "count": 2, "distances_Å": {"Rh–I": 2.492}, "Hirshfeld_charge_e": -0.1, "Hirshfeld_spin": 0.17}, {"part": "I", "count": 2, "distances_Å": {"Rh–I": 2.455}, "Hirshfeld_charge_e": -0.02, "Hirshfeld_spin": 0.06}], "angles_degrees": {"I–Rh–I": [96, 102, 144]}, "zero_point_energy_eV": 0.074, "harmonic_wavenumbers_cm⁻¹": "30 37 38 48 67 178 253 264 284", "atoms_Å": "Rh 0.000 0.000 0.000; I 1.189 -2.185 -0.150; I 0.305 0.892 -2.267; I 1.679 1.427 1.082; I -2.128 1.087 0.707"}}, {"species": "RhI4⁺", "spin": "triplet", "⟨S²⟩_in_ωB97M-V": 2.02, "spins_relaxed": ["singlet", "triplet", "quintet"], "electronic_energies_of_other_low_spins_over_this_one_eV": {"singlet": {"ωB97M-V": 0.04, "PBE0-D3(BJ)": 0.03, "r²SCAN-D4": 0.06, "B2GP-PLYP-D3(BJ)": 0.0, "note": "This is a mixture of spins (⟨S²⟩ is 1.01 in ωB97M-V), so the pure singlet's gap may differ much. It's probably about twice as large."}}, "starts_relaxed": {"by the learned potential": 60, "by DFT": 25}, "in_ωB97X-D3(BJ)": {"parts": [{"part": "Rh", "count": 1, "Hirshfeld_charge_e": 0.18, "Hirshfeld_spin": 1.14}, {"part": "I", "count": 2, "distances_Å": {"Rh–I": 2.691}, "Hirshfeld_charge_e": 0.28, "Hirshfeld_spin": 0.04}, {"part": "I", "count": 2, "distances_Å": {"Rh–I": 2.558}, "Hirshfeld_charge_e": 0.13, "Hirshfeld_spin": 0.38}], "angles_degrees": {"I–Rh–I": [59, 69, 116, 175]}, "zero_point_energy_eV": 0.074, "harmonic_wavenumbers_cm⁻¹": "31 46 61 86 105 150 194 242 272", "atoms_Å": "Rh 0.000 0.000 0.000; I 1.096 -1.504 1.944; I -0.824 1.523 -1.882; I 2.647 0.047 0.483; I -2.534 -0.205 -0.277"}}, {"species": "RhI4⁻", "spin": "singlet", "spins_relaxed": ["singlet", "triplet", "quintet"], "electronic_energies_of_other_low_spins_over_this_one_eV": {"triplet": {"ωB97M-V": 0.07, "PBE0-D3(BJ)": -0.09, "r²SCAN-D4": -0.2, "B2GP-PLYP-D3(BJ)": 0.33}}, "starts_relaxed": {"by the learned potential": 60, "by DFT": 25}, "in_ωB97X-D3(BJ)": {"parts": [{"part": "Rh", "count": 1, "Hirshfeld_charge_e": 0.15}, {"part": "I", "count": 2, "distances_Å": {"Rh–I": 2.567}, "Hirshfeld_charge_e": -0.36}, {"part": "I", "count": 2, "distances_Å": {"Rh–I": 2.491}, "Hirshfeld_charge_e": -0.21}], "angles_degrees": {"I–Rh–I": [94, 95, 165]}, "zero_point_energy_eV": 0.077, "harmonic_wavenumbers_cm⁻¹": "47 49 58 73 78 156 254 255 263", "atoms_Å": "Rh 0.000 0.000 0.000; I 1.589 -1.986 -0.347; I 0.322 0.948 -2.281; I 1.714 1.470 1.053; I -1.986 1.514 0.594"}}], "notes_on_the_results": {"doubts": ["ωB97M-V is 0.53 eV from CCSD(T) for e⁻ + RhI4 → RhI3⁻ + I (and over 0.35 eV for the vertical ionisation energy and the adiabatic ionisation energy), so the main value is unsure.", "CCSD(T) is unsure, since its triples move it by 0.82 eV for e⁻ + RhI4 → RhI3⁻ + I.", "The spin–orbit shift, which is only rough for a transition metal's ions, is 0.39 eV for e⁻ + RhI4 → RhI3 + I⁺ + 2 e⁻.", "The singlet of RhI4⁺ lies too close to its triplet to be sure of its spin.", "The methods disagree on the spin of RhI4⁻: the triplet is lower in PBE0-D3(BJ) and r²SCAN-D4, by up to 0.20 eV. The relaxed RhI4⁻ is taken as the singlet in every method.", "The methods disagree on the spin of RhI3: the triplet is lower in r²SCAN-D4, by up to 0.04 eV. The relaxed RhI3 is taken as the singlet in every method.", "The quartet of RhI3⁺ lies too close to its doublet to be sure of its spin.", "The methods disagree on the spin of RhI3⁻: the doublet is lower in B2GP-PLYP-D3(BJ), by up to 0.02 eV. The relaxed RhI3⁻ is taken as the quartet in every method.", "In ωB97M-V, RhI4⁺ at the neutral's structure is a mixture of spins (⟨S²⟩ is 0.28, against 0.00 for a pure singlet), and no energy is corrected for that.", "In the reference determinant of B2GP-PLYP-D3(BJ), RhI4 at the anion's structure is a mixture of spins (⟨S²⟩ is 1.01, against 0.75 for a pure doublet), which makes B2GP-PLYP-D3(BJ) less sure.", "In r²SCAN-D4, B2GP-PLYP-D3(BJ) and CCSD(T) the adiabatic ionisation energy is above the vertical one, by up to 0.99 eV in electronic energy, which a method's own lowest structures and states couldn't give. These are single points on ωB97X-D3(BJ)'s, so at least one of the two values is poor there."]}, "run_times": ["search over shapes, conformers and spins, with the learned potential OrbMol-v2 (5 atoms): 21 s on 4 vCPUs (AMD EPYC).", "ωB97X-D3(BJ) relaxations of a neutral species, with its vibrations, and its single points in four functionals and with spin–orbit coupling, and its ions at that structure, its Hartree–Fock orbitals and its dipole in small fields, in PySCF, 2 runs (4 to 5 atoms): 1,387 to 5,518 s each on 8 vCPUs (AMD EPYC, Intel Xeon).", "CCSD(T) in a quadruple-zeta basis, in PySCF, 12 runs (4 to 5 atoms): 241 to 5,430 s each on 16 vCPUs (AMD EPYC, Intel Xeon).", "search over the ions' shapes, conformers and spins, with the learned potential OrbMol-v2, 2 runs (4 to 5 atoms): 29 to 36 s each on 4 vCPUs (AMD EPYC).", "ωB97X-D3(BJ) relaxations of a cation, with its vibrations, and its single points in four functionals and with spin–orbit coupling, in PySCF, 2 runs (4 to 5 atoms): 1,469 to 5,496 s each on 8 vCPUs (AMD EPYC).", "ωB97X-D3(BJ) relaxations of an anion, with its vibrations, and its single points in four functionals and with spin–orbit coupling, in PySCF, 2 runs (4 to 5 atoms): 1,777 to 5,002 s each on 8 vCPUs (AMD EPYC, Intel Xeon).", "ωB97X-D3(BJ) relaxations of a neutral species, with its vibrations, and its single points in four functionals and with spin–orbit coupling, and its ions at that structure, its Hartree–Fock orbitals and its dipole in small fields, in PySCF (1 atoms): 43 s on 4 vCPUs (AMD EPYC).", "CCSD(T) in a quadruple-zeta basis, in PySCF, 3 runs (1 atoms): 11 to 45 s each on 4 vCPUs (AMD EPYC).", "ωB97X-D3(BJ) relaxations of a cation, with its vibrations, and its single points in four functionals and with spin–orbit coupling, in PySCF (1 atoms): 61 s on 4 vCPUs (AMD EPYC).", "ωB97X-D3(BJ) relaxations of an anion, with its vibrations, and its single points in four functionals and with spin–orbit coupling, in PySCF (1 atoms): 39 s on 4 vCPUs (AMD EPYC).", "a repeat of two charges' ωB97M-V single points, for the orbital between them, in PySCF (5 atoms): 479 s on 8 vCPUs (Intel Xeon)."]}